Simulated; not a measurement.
{"material": "amorphous SiO₂/largely crystalline HfO₂ with an oxide layer of 50% Dy and 50% Zr, at 10.9×10¹⁴ cations/cm²", "family": "thinner and thicker dipole layers between amorphous silica and largely crystalline hafnia", "design": {"dopant": "Dy", "codopant": "Zr", "share": 50, "cations": 12}, "added_cations_1e14_per_cm2": {"Dy": 5.44, "Zr": 5.44}, "method": "Learned potentials made this structure. NEP89 quenched the two films, and PET-MAD relaxed them, and then, with every mass set to 25 u, melted the middle of the stack at 5000 K, held it at 3200 K for 4.5 ps, cooled it to 1400 K in 9 ps and then to 100 K, and relaxed it. r²SCAN in our DFT code at 500 eV (PAW, Γ point, dipole correction) then relaxed it for up to 12 steps, towards 0.12 eV/Å. Atoms tagged 0 stayed where the potentials put them, and those tagged 2 moved as one body. The undoped stacks' and crystalline oxides' values were calculated beforehand in our DFT code, with the same PAW files. A threshold shift is the vacuum step of a blank, which is the same stack with a layer of HfO₂, less this stack's. The learned potential is poor for open 4f shells, so it melted Y in place of Dy, and only the DFT relaxation tells the two apart. There Dy is trivalent, with its 4f electrons held in the core, so their levels are left out of the gap. The blank's layer has as many cations as this one. What HSE06 adds to the blank is taken from a blank with eight. No cell was tested for whether bonds still join the silica to the hafnia.", "check_against_measurements": "At this dose the method failed its check. With La, Al and Y, mean shifts from the blank were 0.37 V off, where predicting no shift gives 0.29, though the three came out in the measured order. From the stack with no layer, which wasn't the check's zero, they were 0.20 V off. The measured values were interpolated or scaled from other doses, and the other elements and quantities are unchecked at this one. Measured with Dy alone, in other stacks: about −0.25 V from a 1 nm cap, of which an unknown share reached the interface (Van Elshocht et al., Journal of Vacuum Science and Technology B 27, 209, 2009). No measured shift was compared for Zr.", "limits": "There is no silicon channel, gate metal or fixed charge, and the layer was put at the interface by hand. The potentials have no explicit long-range electrostatics. PET-MAD's energies favour large dipoles more than r²SCAN's do, so it probably exaggerates differences between layers. The slab's free faces can set its gap. The melt's height is fixed by an assumed volume for each oxide, which the added thickness mostly repeats.", "note": "This is one small glass. Its step scatters from glass to glass by 0.6 to 1.2 V, depending on the layer, so only the mean of many is a prediction. A state's shares are as our DFT code divides it among the atoms, and another division would give other shares.", "caution": "Some of these results are doubtful; see the notes after them.", "zero_of_the_shifts": "The blank only adds HfO₂ to HfO₂, which should shift nothing, yet its vacuum step lies 0.41 ± 0.05 V from that of the stack with no layer, for an unknown cause. So the zero of these shifts is unsure by about that much, and those from the blank were mostly more negative than the measured ones. This layer's mean shift is negative from the blank and positive from the stack with no layer, so the calculation doesn't show which way it moves a threshold.", "threshold_shift_of_all_cells_V": {"mean": -0.297, "standard_error": 0.068, "cells": 128, "mean_from_the_stack_with_no_layer": 0.113}, "r2SCAN": {"vacuum_step_hafnia_less_silica_eV": 0.187, "slab_gap_eV": 3.86, "highest_filled_state_shares": {"O": 0.96, "Si": 0.0, "Hf": 0.04, "Zr": 0.0, "Dy": 0.0}, "lowest_empty_state_shares": {"O": 0.35, "Si": 0.01, "Hf": 0.03, "Zr": 0.58, "Dy": 0.02}, "threshold_shift_V": -1.596, "largest_force_left_eV_per_angstrom": 0.84, "dopants": {"Dy": {"effective_coordination_number": 5.56, "oxygen_bond_angstrom": 2.272, "share_of_its_oxygens_on_Si": 0.69, "share_of_its_oxygens_on_Hf": 0.19}, "Zr": {"effective_coordination_number": 5.37, "oxygen_bond_angstrom": 2.091, "share_of_its_oxygens_on_Si": 0.2, "share_of_its_oxygens_on_Hf": 0.68}}, "Si_O_Si_bridges": 39, "oxygens_on_one_Si": 18, "O_O_bonds": 0}, "structure_from_the_learned_potentials": {"cell_angstrom": [10.5, 10.5, 31.0], "elements": "O O Si O O O O O O O Si O O O Si Si O O Si Si O O Si Si O O Si O Si Si O Si Si Si Si Si O Si Si O Si O Si O O O O O Si O O O O O O Si O O O O O O O Si O O Si O O O O O Hf O O Hf O O O O O Hf Hf Hf O Hf O O O O Hf O O O Hf O O Hf Hf O O O O O O O Hf O O O Hf Hf Hf O O O O O O O O Hf O O O Hf Hf Hf O Hf O Hf O O Hf O O O O Hf Hf Hf O O O O O Zr O O O O Zr Dy O O O O Zr O O O O O O Dy O Zr Dy Zr Dy Dy O Zr O O Dy", "tags": "010111010010110100001001011111000111000000000101000011110111110111111000211212212211112222212211112211211212211121122121221121121222211211221221111111111111111111111111111111111", "positions_angstrom": [[8.918, 8.432, 8.678], [2.861, 5.3, 17.617], [9.775, 1.052, 7.444], [7.712, 10.212, 10.361], [7.24, 7.769, 10.933], [5.53, 0.954, 11.437], [4.837, 8.443, 8.276], [8.724, 6.31, 13.932], [6.283, 1.078, 8.892], [0.777, 1.049, 6.857], [4.387, 7.682, 14.261], [5.702, 6.305, 5.847], [0.737, 0.342, 11.284], [5.016, 6.62, 10.308], [7.134, 6.383, 6.72], [10.238, 10.035, 12.335], [3.78, 4.45, 5.592], [2.109, 9.531, 5.732], [1.842, 8.138, 6.573], [5.511, 2.351, 8.246], [6.288, 9.485, 17.021], [2.535, 3.349, 7.546], [4.111, 5.93, 6.243], [8.807, 3.438, 10.709], [6.579, 3.515, 8.023], [0.891, 9.313, 13.217], [0.451, 1.486, 10.205], [4.158, 6.218, 14.893], [6.663, 9.472, 15.459], [8.388, 8.77, 10.243], [4.159, 5.885, 7.867], [8.142, 3.76, 7.745], [2.794, 3.078, 9.115], [1.412, 3.338, 14.167], [2.476, 4.831, 11.741], [7.962, 5.203, 13.077], [8.94, 2.442, 7.145], [2.239, 0.499, 6.43], [9.228, 8.556, 7.087], [8.087, 7.658, 6.318], [5.133, 6.892, 8.71], [8.111, 5.044, 6.72], [3.501, 2.99, 6.282], [4.367, 2.756, 9.315], [4.866, 2.257, 6.772], [10.273, 2.775, 10.88], [2.849, 6.98, 5.924], [2.336, 6.425, 11.754], [3.508, 9.333, 8.605], [3.264, 0.193, 7.711], [6.653, 6.576, 8.262], [2.259, 8.384, 8.142], [9.597, 8.854, 11.347], [2.923, 8.285, 14.594], [0.233, 5.741, 16.096], [4.706, 0.92, 14.635], [0.204, 7.961, 6.63], [2.373, 4.25, 10.171], [7.665, 2.312, 10.906], [6.472, 5.84, 12.574], [4.76, 7.728, 12.596], [3.853, 4.132, 12.307], [8.663, 4.085, 9.256], [6.767, 1.002, 10.46], [3.355, 9.54, 10.197], [5.577, 4.114, 16.484], [5.933, 7.044, 11.58], [1.964, 1.804, 9.693], [1.326, 4.202, 12.766], [9.102, 10.183, 6.835], [2.8, 1.732, 5.499], [9.939, 0.973, 9.064], [10.474, 7.898, 25.074], [9.807, 8.041, 19.42], [1.638, 2.486, 21.215], [6.974, 2.65, 25.076], [1.726, 4.934, 21.901], [1.727, 3.944, 25.448], [3.474, 1.175, 23.687], [5.304, 7.772, 21.727], [10.472, 9.15, 23.491], [3.474, 2.649, 25.074], [7.639, 8.96, 18.291], [0.002, 8.94, 21.368], [3.576, 5.143, 20.043], [8.814, 6.242, 19.826], [8.724, 1.505, 25.501], [3.474, 6.426, 23.689], [6.975, 6.425, 23.688], [8.722, 9.194, 25.448], [8.724, 5.313, 23.976], [0.249, 10.438, 19.913], [10.475, 6.428, 23.685], [1.723, 1.503, 25.499], [1.581, 1.504, 19.272], [8.714, 7.729, 21.58], [3.769, 1.042, 15.937], [0.032, 3.797, 21.294], [3.474, 7.899, 25.076], [5.223, 1.503, 25.5], [5.211, 10.318, 21.766], [8.54, 7.471, 17.204], [10.473, 1.176, 23.688], [8.796, 2.534, 21.684], [1.618, 7.772, 20.963], [5.224, 6.753, 25.501], [5.24, 6.352, 20.325], [6.973, 9.149, 23.492], [10.473, 3.9, 23.494], [0.237, 5.39, 19.827], [6.998, 8.872, 21.462], [5.101, 1.161, 19.883], [6.975, 7.898, 25.075], [1.737, 10.084, 21.964], [3.794, 7.656, 19.701], [5.22, 3.944, 25.449], [8.72, 3.945, 25.451], [1.553, 0.22, 17.555], [6.974, 1.176, 23.689], [1.324, 2.889, 17.642], [8.726, 6.753, 25.501], [5.224, 0.063, 23.976], [8.665, 5.059, 21.532], [0.33, 8.83, 15.901], [3.474, 3.899, 23.491], [3.331, 3.648, 21.355], [6.994, 3.652, 21.344], [1.722, 0.063, 23.973], [3.387, 2.532, 19.402], [5.224, 5.313, 23.976], [5.223, 9.193, 25.449], [8.722, 0.064, 23.976], [6.973, 3.898, 23.493], [8.445, 2.719, 16.655], [3.441, 9.098, 21.293], [1.722, 9.194, 25.447], [1.642, 7.531, 17.81], [5.174, 2.554, 21.333], [3.474, 9.148, 23.491], [10.474, 2.649, 25.076], [2.074, 6.441, 19.489], [1.723, 5.314, 23.976], [1.722, 6.753, 25.501], [8.745, 10.306, 21.782], [6.946, 10.213, 19.829], [10.419, 3.17, 14.914], [3.851, 0.008, 13.561], [6.927, 3.516, 17.868], [6.3, 0.47, 14.87], [9.305, 0.555, 13.149], [10.217, 2.517, 19.549], [5.696, 8.358, 14.838], [8.835, 1.111, 20.171], [2.586, 8.504, 11.94], [4.905, 2.329, 13.892], [3.395, 0.046, 19.858], [7.272, 2.358, 19.699], [1.92, 1.836, 13.806], [10.178, 3.873, 17.036], [6.627, 4.876, 19.63], [6.971, 7.5, 19.66], [8.166, 9.129, 15.061], [9.013, 10.334, 18.035], [8.726, 4.643, 11.778], [8.744, 4.809, 18.182], [3.618, 3.088, 17.185], [2.454, 4.124, 15.2], [0.321, 9.231, 17.947], [1.944, 10.356, 15.074], [2.215, 6.243, 16.128], [8.473, 2.018, 14.516], [3.713, 1.789, 12.077], [7.439, 3.92, 13.941], [9.366, 7.515, 15.457], [5.356, 5.047, 21.894], [5.475, 2.042, 18.069], [5.174, 4.407, 14.211]]}, "structure_after_r2SCAN": {"cell_angstrom": [10.5, 10.5, 31.0], "elements": "O O Si O O O O O O O Si O O O Si Si O O Si Si O O Si Si O O Si O Si Si O Si Si Si Si Si O Si Si O Si O Si O O O O O Si O O O O O O Si O O O O O O O Si O O Si O O O O O Hf O O Hf O O O O O Hf Hf Hf O Hf O O O O Hf O O O Hf O O Hf Hf O O O O O O O Hf O O O Hf Hf Hf O O O O O O O O Hf O O O Hf Hf Hf O Hf O Hf O O Hf O O O O Hf Hf Hf O O O O O Zr O O O O Zr Dy O O O O Zr O O O O O O Dy O Zr Dy Zr Dy Dy O Zr O O Dy", "tags": "010111010010110100001001011111000111000000000101000011110111110111111000211212212211112222212211112211211212211121122121221121121222211211221221111111111111111111111111111111111", "positions_angstrom": [[8.918, 8.432, 8.678], [3.086, 4.566, 17.364], [9.775, 1.052, 7.444], [7.861, 10.15, 10.328], [7.317, 7.65, 10.883], [5.658, 0.69, 11.364], [4.837, 8.443, 8.276], [8.716, 6.116, 13.805], [6.283, 1.078, 8.892], [0.777, 1.049, 6.857], [4.581, 7.198, 14.201], [5.702, 6.305, 5.847], [0.77, 0.165, 11.18], [5.02, 6.607, 10.294], [7.134, 6.383, 6.72], [10.44, 9.718, 12.245], [3.78, 4.45, 5.592], [2.109, 9.531, 5.732], [1.842, 8.138, 6.573], [5.511, 2.351, 8.246], [6.247, 9.166, 16.986], [2.535, 3.349, 7.546], [4.111, 5.93, 6.243], [8.89, 3.351, 10.658], [6.579, 3.515, 8.023], [1.155, 8.965, 12.984], [0.5, 1.378, 10.2], [4.26, 5.683, 14.581], [6.66, 8.889, 15.46], [8.453, 8.672, 10.241], [4.159, 5.885, 7.867], [8.142, 3.76, 7.745], [2.794, 3.078, 9.115], [1.704, 2.881, 13.992], [2.614, 4.563, 11.732], [8.035, 4.983, 12.942], [8.94, 2.442, 7.145], [2.239, 0.499, 6.43], [9.228, 8.556, 7.087], [8.087, 7.658, 6.318], [5.133, 6.892, 8.71], [8.111, 5.044, 6.72], [3.501, 2.99, 6.282], [4.367, 2.756, 9.315], [4.866, 2.257, 6.772], [10.327, 2.654, 10.894], [2.849, 6.98, 5.924], [2.653, 6.141, 11.922], [3.508, 9.333, 8.605], [3.264, 0.193, 7.711], [6.653, 6.576, 8.262], [2.259, 8.384, 8.142], [9.688, 8.616, 11.279], [3.199, 7.914, 14.516], [0.511, 5.154, 15.841], [4.903, 0.332, 14.274], [0.204, 7.961, 6.63], [2.332, 4.256, 10.108], [7.736, 2.235, 10.873], [6.563, 5.517, 12.331], [5.048, 7.523, 12.623], [3.928, 3.653, 12.09], [8.663, 4.085, 9.256], [6.868, 0.902, 10.415], [3.391, 9.582, 10.186], [5.909, 3.57, 16.123], [6.068, 6.848, 11.518], [2.009, 1.76, 9.697], [1.468, 3.909, 12.728], [9.102, 10.183, 6.835], [2.8, 1.732, 5.499], [9.939, 0.973, 9.064], [10.974, 7.159, 24.611], [10.75, 7.159, 19.215], [2.045, 1.776, 20.742], [7.474, 1.912, 24.614], [2.172, 4.248, 21.362], [2.227, 3.205, 24.986], [3.974, 0.436, 23.224], [5.779, 7.066, 21.301], [10.972, 8.411, 23.028], [3.974, 1.91, 24.612], [7.902, 8.344, 17.776], [0.59, 8.263, 20.986], [4.04, 4.432, 19.642], [9.356, 5.697, 19.371], [9.224, 0.766, 25.038], [3.974, 5.687, 23.226], [7.475, 5.686, 23.226], [9.222, 8.455, 24.986], [9.224, 4.574, 23.513], [0.729, 9.743, 19.513], [10.975, 5.689, 23.222], [2.223, 0.764, 25.036], [2.078, 0.752, 18.862], [9.165, 7.012, 21.057], [4.015, 0.449, 15.606], [0.442, 3.062, 20.807], [3.974, 7.16, 24.613], [5.724, 0.764, 25.037], [5.704, 9.612, 21.31], [9.176, 6.798, 17.299], [10.973, 0.438, 23.225], [9.286, 1.804, 21.218], [2.241, 7.022, 20.801], [5.724, 6.014, 25.038], [5.691, 5.655, 19.895], [7.473, 8.41, 23.029], [10.973, 3.161, 23.031], [0.7, 4.514, 19.208], [7.468, 8.161, 21.0], [5.574, 0.438, 19.415], [7.475, 7.159, 24.613], [2.262, 9.43, 21.495], [4.243, 6.933, 19.267], [5.72, 3.205, 24.986], [9.22, 3.206, 24.988], [1.953, -0.555, 17.175], [7.474, 0.437, 23.226], [1.83, 2.06, 17.239], [9.226, 6.014, 25.038], [5.724, -0.676, 23.513], [9.14, 4.34, 21.012], [0.552, 8.19, 15.59], [3.974, 3.16, 23.028], [3.795, 2.903, 20.898], [7.459, 2.951, 20.89], [2.223, -0.675, 23.51], [3.846, 1.811, 19.014], [5.724, 4.575, 23.514], [5.723, 8.454, 24.986], [9.222, -0.675, 23.513], [7.474, 3.159, 23.03], [8.856, 2.038, 16.419], [3.957, 8.368, 20.854], [2.222, 8.455, 24.984], [2.136, 6.895, 17.475], [5.64, 1.836, 20.874], [3.974, 8.409, 23.029], [10.974, 1.91, 24.614], [2.492, 5.708, 19.245], [2.223, 4.575, 23.514], [2.223, 6.014, 25.038], [9.236, 9.566, 21.322], [7.389, 9.549, 19.403], [10.77, 2.689, 14.803], [3.952, -0.473, 13.196], [7.27, 2.909, 17.512], [6.4, -0.339, 14.482], [9.536, 0.101, 13.211], [10.61, 1.822, 18.974], [5.909, 7.558, 14.985], [9.254, 0.358, 19.703], [2.927, 8.254, 11.923], [5.118, 1.786, 13.651], [3.87, -0.676, 19.396], [7.722, 1.659, 19.26], [2.124, 1.405, 13.494], [10.594, 3.133, 17.031], [6.923, 4.125, 19.183], [7.404, 6.842, 19.196], [8.193, 8.402, 15.601], [9.415, 9.58, 17.829], [8.926, 4.572, 11.693], [9.05, 4.166, 17.832], [4.014, 2.459, 16.847], [2.864, 3.532, 14.949], [0.736, 8.478, 17.669], [2.148, 9.885, 14.909], [2.516, 5.62, 15.919], [8.814, 1.79, 14.298], [3.712, 1.327, 11.797], [7.631, 3.642, 13.746], [9.731, 6.776, 15.415], [5.85, 4.335, 21.455], [5.884, 1.416, 17.629], [5.32, 3.862, 13.964]]}, "notes_on_the_results": {"known_limit": "Where our DFT code holds a lanthanide's 4f shell in the core, it uses pslibrary's PAW files with an added f projector. That projector was set by agreement with VASP, so a repeat in VASP isn't wholly independent. "}, "run_times": ["melt and quench of 2 cells with the learned potential PET-MAD, 64 runs (177 atoms): 2,281 to 5,021 s each on 4 vCPUs (AMD EPYC, Intel Xeon).", "r²SCAN relaxation in our DFT code, 128 runs (177 atoms): 111 to 1,542 s each on 16 vCPUs (AMD EPYC, Intel Xeon).", "HSE06 single point in our DFT code, 4 runs (177 atoms): 526 to 774 s each on 16 vCPUs (AMD EPYC)."]}